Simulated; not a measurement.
{"material": "amorphous Ge₄₀Sb₁₇Te₃₁Se₁₂", "family": "selector and phase-change alloys", "design": {"base": "Ge", "second": "Sb", "second_percent": 17, "third": "Se", "third_percent": 12, "fourth": "Te", "fourth_percent": 31}, "nominal_atomic_percent": {"Ge": 40.0, "Sb": 17.0, "Se": 12.0, "Te": 31.0}, "method": "One cell of this glass, which learned potentials quenched from the melt and DFT then relaxed. One cell's values scatter about the glass's. The melts were cooled under a load, which was chosen to bring six trial glasses near their measured densities. So fast a quench leaves more disorder than a real glass has, and the composition may really crystallise or unmix. VASP then calculated the cells in r²SCAN+rVV10 at one k-point, without spin. A cell counts as relaxed if no force is over 0.15 eV/Å. A learned potential proposes how the ions follow a strain or a field, and directions in which it slides are pinned. That can leave one cell's modulus a fifth too high. The moduli are Voigt's averages, an upper bound. Neighbours are counted within 0.4 Å of the sum of their covalent radii but not across four-membered rings, and their means are over the atoms. The mean bond length averages each kind of bond's median. The formation energy is from the elements' crystals and molecules, whose runs had their own cutoff and k-meshes, with no correction. The electrons' responses are plain r²SCAN's. The spectrum is of independent electrons on a finer mesh, with the empty bands raised by HSE06's shift. Tauc's line is fitted where α is 100,000 to 400,000 per cm. The index is at 1550 nm, from that spectrum alone. The index leaves out the defects' absorption, below the Tauc gap or under 0.25 eV in r²SCAN. A nearly gapless cell's index can be a fifth from the others'.", "check_against_measurements": {"summary": "Against measurements on chalcogenide films and glasses, this method's mean error, and its root-mean-square error in a change, were: density 3% low and 4% (32 cases, and 1 with no value); Young's modulus 14% low and 20% (32 cases); index 7% high and 11% (18 cases); dielectric constant κ 4% high and 24% (8 cases, and 2 with no value); Tauc gap 22% low and 29% (27 cases). Over amorphous materials of all sorts, they were 1% high and 2% for 50 bond lengths, and 1% high and 13% for 53 coordination numbers. Between like materials the Tauc gap did no better than predicting no change. There were too few cases to judge dielectric constant κ. No formation energy or thermal conductivity was compared.", "properties": {"density": {"bar": "met", "least_change_taken_as_resolved": "10%"}, "Young's modulus": {"bar": "missed, with an error in a change of 20%, against a bar of 13% and 44% for predicting no change", "least_change_taken_as_resolved": "22%"}, "refractive index": {"bar": "missed, with an error in a change of 11%, against a bar of 3.5% and 22% for predicting no change", "least_change_taken_as_resolved": "13%"}, "mean bond length": {"bar": "missed, with an error in a change of 2.7% among films, against a bar of 2% and 22% for predicting no change", "least_change_taken_as_resolved": "4%"}, "mean coordination number": {"bar": "missed, with an error in a change of 13% (15% among films), against a bar of 10% and 69% for predicting no change", "least_change_taken_as_resolved": "17%"}}, "failed": {"Tauc gap, between like materials": "an error in a change of 29%, against a bar of 9% and 24% for predicting no change"}}, "atoms_in_the_cell": {"Ge": 41, "Sb": 18, "Se": 12, "Te": 32}, "density_g_per_cm3": 5.512, "youngs_modulus_gpa": 31.785, "mean_coordination": 3.049, "mean_bond_length_angstrom": 2.686, "formation_energy_ev_per_atom": 0.042, "refractive_index": 4.981, "tauc_gap_ev": 0.36, "bulk_modulus_gpa": 21.834, "shear_modulus_gpa": 12.639, "hse06_gap_between_levels_at_gamma_ev": 0.571, "failures": ["It gave no response to a field. Its ε∞ was very uneven or far too large, as a level in the gap can make it, and is left out."], "structure_from_the_learned_potential": {"cubic_cell_side_angstrom": 14.473, "positions_angstrom": {"Ge": [[12.332, 0.179, 3.662], [7.453, 11.874, 0.15], [14.03, 4.525, 3.967], [7.491, 3.068, 12.658], [8.24, 7.731, 0.143], [5.303, 4.978, 9.399], [0.099, 6.835, 3.532], [5.757, 1.987, 13.988], [7.771, 4.48, 1.438], [3.615, 3.176, 8.501], [0.631, 12.274, 12.367], [10.24, 5.996, 3.913], [8.347, 11.914, 12.165], [2.516, 7.139, 3.388], [8.696, 0.07, 2.676], [12.837, 0.034, 6.125], [0.238, 7.903, 12.306], [10.442, 1.567, 10.796], [14.254, 14.002, 2.221], [3.379, 8.167, 5.662], [1.276, 12.161, 3.231], [0.165, 2.471, 12.306], [12.515, 10.41, 4.77], [7.976, 9.897, 3.601], [12.056, 5.043, 5.296], [7.06, 6.409, 10.567], [11.19, 12.314, 0.823], [9.019, 2.996, 9.346], [11.663, 4.095, 12.609], [13.419, 3.307, 1.888], [10.815, 13.707, 7.494], [13.856, 8.286, 5.396], [4.927, 4.78, 5.476], [10.824, 6.131, 11.575], [12.623, 2.643, 10.818], [9.23, 8.757, 7.335], [11.988, 9.898, 10.985], [4.409, 11.86, 10.325], [5.296, 8.544, 7.574], [5.706, 5.947, 1.611], [9.991, 13.846, 9.841]], "Sb": [[5.65, 9.016, 10.267], [1.51, 3.017, 5.083], [4.711, 10.142, 1.914], [4.363, 6.76, 13.929], [13.499, 10.574, 8.768], [1.489, 9.127, 10.18], [1.74, 13.695, 8.26], [2.09, 0.718, 13.068], [8.414, 2.783, 6.716], [13.644, 4.034, 8.802], [9.933, 2.181, 13.368], [0.206, 1.669, 7.346], [4.702, 12.386, 5.814], [4.218, 14.101, 1.784], [13.896, 4.48, 14.004], [7.393, 13.122, 9.961], [13.945, 13.106, 9.944], [13.438, 7.679, 1.281]], "Se": [[9.033, 13.821, 0.301], [3.512, 10.423, 4.473], [7.104, 5.423, 12.858], [2.675, 10.774, 11.842], [12.545, 6.805, 6.816], [10.748, 12.851, 3.357], [8.128, 10.584, 10.124], [2.759, 12.104, 1.012], [3.381, 11.311, 8.098], [1.29, 8.721, 6.785], [9.362, 5.439, 9.669], [13.62, 10.191, 12.847]], "Te": [[3.553, 7.011, 10.273], [10.931, 6.181, 1.411], [8.56, 14.424, 6.344], [12.923, 7.091, 10.358], [1.375, 4.162, 10.666], [14.3, 12.295, 5.835], [11.09, 2.251, 2.64], [9.702, 8.306, 12.384], [5.962, 9.077, 13.571], [2.534, 8.411, 1.024], [10.997, 12.44, 11.823], [6.614, 6.188, 7.312], [3.342, 0.158, 10.443], [10.076, 8.512, 4.681], [6.076, 7.909, 3.376], [10.897, 11.049, 7.394], [11.355, 3.022, 6.728], [1.122, 1.752, 1.97], [3.583, 3.19, 13.246], [7.105, 10.231, 6.592], [8.027, 4.694, 4.089], [2.486, 5.094, 6.874], [2.843, 14.169, 4.57], [13.079, 14.115, 14.383], [5.386, 13.955, 13.498], [6.656, 2.362, 10.291], [6.379, 2.211, 2.022], [6.456, 12.696, 3.056], [9.259, 9.996, 1.186], [5.333, 2.253, 6.435], [3.536, 4.802, 2.72], [13.443, 10.389, 2.146]]}}, "structure_relaxed_by_dft": {"cubic_cell_side_angstrom": 14.539, "positions_angstrom": {"Ge": [[12.375, 0.165, 3.657], [7.487, 11.956, 0.108], [14.064, 4.604, 3.937], [7.662, 3.047, 12.715], [8.159, 7.625, 14.451], [5.282, 4.928, 9.635], [0.084, 6.94, 3.62], [5.923, 1.964, 14.073], [7.913, 4.616, 1.445], [3.435, 3.252, 8.728], [0.484, 12.127, 12.817], [10.416, 6.086, 3.803], [8.425, 12.012, 12.19], [2.524, 7.158, 3.412], [8.831, 0.15, 2.648], [12.876, 0.031, 6.14], [14.461, 7.881, 12.534], [10.613, 1.528, 10.718], [14.328, 14.028, 2.249], [3.234, 7.824, 5.791], [1.308, 12.253, 3.415], [0.245, 2.49, 12.249], [12.524, 10.484, 5.048], [8.185, 9.99, 3.393], [12.109, 5.09, 5.31], [7.268, 6.387, 10.676], [11.225, 12.287, 0.879], [9.157, 2.953, 9.319], [11.807, 4.117, 12.559], [13.373, 3.408, 1.85], [10.825, 13.611, 7.422], [13.855, 8.346, 5.504], [4.943, 4.36, 5.547], [10.909, 6.125, 11.489], [12.785, 2.65, 10.753], [9.216, 8.762, 7.153], [11.948, 9.994, 10.769], [4.553, 11.513, 10.429], [5.194, 8.37, 7.493], [5.857, 6.188, 1.595], [10.021, 13.893, 9.775]], "Sb": [[5.609, 8.911, 10.222], [1.542, 3.108, 4.908], [4.693, 10.5, 2.156], [4.199, 6.977, 14.149], [14.013, 10.727, 9.084], [1.381, 9.038, 10.547], [1.8, 13.767, 8.424], [2.326, 0.801, 12.818], [8.409, 2.684, 6.721], [13.706, 4.006, 8.675], [10.129, 2.147, 13.305], [0.283, 1.692, 7.237], [4.773, 12.506, 5.867], [4.255, 14.332, 1.912], [14.037, 4.456, 13.998], [7.378, 13.321, 10.049], [14.161, 13.267, 10.324], [13.579, 7.797, 1.318]], "Se": [[9.077, 13.898, 0.295], [3.541, 10.547, 4.578], [6.99, 5.325, 12.947], [2.719, 10.68, 12.022], [12.478, 6.855, 6.875], [10.761, 12.903, 3.37], [8.055, 10.739, 10.167], [2.807, 12.312, 1.148], [3.365, 11.368, 8.241], [1.284, 8.896, 6.785], [9.517, 5.374, 9.583], [13.318, 10.14, 12.959]], "Te": [[3.589, 6.941, 10.505], [11.117, 6.285, 1.286], [8.537, 14.419, 6.34], [12.997, 7.209, 10.32], [1.283, 4.356, 10.646], [14.348, 12.38, 6.057], [11.079, 2.248, 2.636], [9.546, 8.231, 12.17], [5.984, 9.029, 13.382], [2.521, 8.748, 1.212], [11.065, 12.552, 11.776], [6.432, 5.947, 7.358], [3.507, 0.706, 10.211], [10.201, 8.599, 4.589], [6.156, 8.099, 3.418], [10.837, 10.942, 7.677], [11.359, 2.95, 6.592], [0.989, 1.822, 2.039], [3.69, 3.21, 13.41], [6.953, 10.084, 6.478], [8.152, 4.939, 4.086], [2.587, 5.258, 6.73], [2.832, 14.288, 4.628], [13.207, 14.085, 14.42], [5.427, 14.022, 13.593], [6.826, 2.327, 10.347], [6.566, 2.316, 2.041], [6.439, 12.914, 3.184], [9.342, 9.903, 0.932], [5.198, 1.972, 6.929], [3.569, 4.924, 2.557], [13.323, 10.407, 2.316]]}}, "run_times": ["melt and quench on a learned NEP in LAMMPS, and an anneal on PET-MAD-S 1.6, 6 runs (97 to 103 atoms): 1,015 to 1,558 s each on 4 vCPUs (AMD EPYC).", "r²SCAN+rVV10 relaxation in VASP, 6 runs (97 to 103 atoms): 724 to 2,018 s each on 16 vCPUs (AMD EPYC, Intel Xeon).", "r²SCAN response to a field in VASP, 4 runs (97 to 103 atoms): 2,667 to 3,986 s each on 16 vCPUs (AMD EPYC).", "r²SCAN+rVV10 force constants in VASP, 4 runs (97 to 103 atoms): 405 to 701 s each on 16 vCPUs (AMD EPYC, Intel Xeon).", "r²SCAN+rVV10 elastic constants in VASP, 6 runs (97 to 103 atoms): 815 to 1,511 s each on 16 vCPUs (AMD EPYC, Intel Xeon).", "HSE06 levels in VASP, 4 runs (97 to 103 atoms): 213 to 233 s each on 16 vCPUs (AMD EPYC, Intel Xeon).", "r²SCAN optical spectrum in VASP, 4 runs (97 to 103 atoms): 467 to 685 s each on 16 vCPUs (AMD EPYC)."]}